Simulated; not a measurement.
{"formula": "Ag2InBS4", "space_group": "I-4", "property": "point defect", "of": {"defect": "S on In's site"}, "method": {"name": "r²SCAN supercell at one k-point, searched from several starting structures in PBEsol, corrected for its size, and set against HSE06's band edges", "program": "VASP 6.6.1, with our DFT code for the band edges and the permittivity, and pydefect 0.10.1 for the correction", "known_error": "This sort of defect wasn't checked systematically, but donors' levels deeper than 0.1 eV were 0.4 eV from measured ones on average, and anion vacancies' 0.6 eV, and localised holes were up to 0.8 eV too deep; formation energies were 0.5 eV off for Schottky and Frenkel pairs, nearly all in halides, and a like calculation of neutral oxygen vacancies was 0.8 eV off."}, "notes": ["Charges from +3 to −3 were calculated, in a supercell of 48 atoms whose images lie 10.3 Å apart. There, at one mean-value k-point, away from Γ, VASP relaxed 27 defect structures with PBEsol, and then, with r²SCAN, the best at each charge that the defect held. A relaxation stops, often at its first step in the second functional, once it is predicted to gain under 4 meV more in the first or 8 meV in the second, and that gain is counted. One that runs out of steps may have up to 50 meV left. The size correction (after Kumagai and Oba) uses a static permittivity of 9.6 to 10.1 by axis.", "The remaining notes are on the crystal's structure and ground state.", "r²SCAN puts Cu's and Ag's filled d levels too high, so such a compound's gap is typically 0.6 to 1.1 eV too narrow, and can close."], "caution": "Some of these results are doubtful; see the notes after them.", "structure": {"cell": {"a": 5.657, "c": 10.108}, "sites": [["Ag", "2a", 0, 0, 0], ["Ag", "2c", 0, 0.5, 0.25], ["In", "2b", 0, 0, 0.5], ["B", "2d", 0, 0.5, 0.75], ["S", "8g", 0.1993, 0.2954, 0.6437]], "relaxed_in": "r²SCAN", "starting_structure": "a calculated one, made by putting other elements into a structure from the Materials Project or the Crystallography Open Database and relaxing it with the learned potential PET-OMat"}, "values": {"host_band_gap_eV": 2.15, "stable_charges": [0, -1, -3], "further_charges_may_be_stable": true, "transition_levels": [{"charges": "0/-1", "above_valence_band_eV": 0.73, "below_conduction_band_eV": 1.42, "kind": "hole localised at the defect"}, {"charges": "-1/-3", "above_valence_band_eV": 1.66, "below_conduction_band_eV": 0.49}], "formation_energy_with_fermi_level_at_valence_band_top_eV": {"0": 2.15, "-1": 2.88, "-2": 4.6, "-3": 6.19}, "formation_energy_with_fermi_level_in_mid_gap_eV": 1.8, "growth_for_these_energies": {"favours_the_defect": "most", "chemical_potentials_from_elements_at_0_K_eV": {"S": -0.18, "In": -1.83}, "in_equilibrium_with": ["the phases into which the crystal would decompose, in its place", "solid AgBS₂ (structure by analogy)", "solid AgInS₂ from the Materials Project", "solid BS₂", "solid Ag₃BS₃ (structure by analogy)"]}, "opposite_growth": {"chemical_potentials_from_elements_at_0_K_eV": {"S": -0.47, "In": -1.36}, "in_equilibrium_with": ["the phases into which the crystal would decompose, in its place", "elemental Ag", "solid AgBS₂ (structure by analogy)", "solid AgInS₂ from the Materials Project", "solid B₂S₃ from our own calculations"], "adds_to_formation_energy_eV": 0.77}, "unpaired_electrons": {"0": 1, "-1": 0, "-3": 0}}, "ground_state": {"method": "r²SCAN", "program": "our DFT code", "energy_above_hull_meV_per_atom": 23, "magnetic_order": "none"}, "notes_on_the_results": {"notes": ["Aligned by the mean electrostatic potential, HSE06's valence-band top lies 0.50 eV below r²SCAN's, and its conduction-band bottom 0.19 eV above r²SCAN's, whose gap is 1.46 eV with the supercell's settings. Unless it is said below, a deep level stays put while those edges move, so its depth changes by that edge's shift.", "At the level (0/−1) the hole is localised on a single S (one with 2 Ag and 1 B neighbours). Its energy is taken from the orbital that it empties, in the distorted cell with that orbital filled, since r²SCAN would spread it out, and moves with the valence-band top from r²SCAN to HSE06. In our tests holes that spread this far over their neighbours came out 0.2 to 0.3 eV too deep in a cell of the usual size. The level (−1/−3) takes more than one electron at once, but there the charge −2 lies 0.07 eV higher, so near that a negative U isn't shown. It isn't known whether the defect can turn positive, since no starting structure put a second hole into the first one's distortion.", "At a charge of −1, it has 2 S at 2.11 Å, where In had 4 S at 2.48 Å (of which 2 S are now 3.09 to 3.21 Å away), and lies 0.9 Å off the site. At a charge of −3, it has 1 S at 2.07 Å and 1 Ag at 2.47 Å, where In had 4 S at 2.48 Å (of which 3 S are now 3.10 to 3.90 Å away), and lies 2.0 Å off the site, and 2 Ag atoms have moved 1.6 to 2.2 Å off their sites. At a charge of 0 the defect has the localised hole. 39% of its orbital is on one S, with 20% in all on two Ag nearby. The S's bond to B, of 1.85 Å, lengthens by 0.04 Å, and its 2 bonds to Ag, of 2.42 to 2.54 Å, change by between −0.02 and +0.02 Å. Farther out, one S at 3.09 Å moves most, by 0.31 Å.", "These energies put the crystal 23 meV per atom above its competing phases of other formulas, which is within the functional's error, so it is taken as level with them, which narrows the chemical potentials' range or fixes them.", "The following capture's numbers are only for information, and aren't settled, since the carrier is loosely trapped, and in GaN such a one's emission came out 0.8 eV too low. At a charge of 0 the defect can capture an electron from the conduction-band bottom, which frees 1.42 eV. The atoms then move, by 3.1 amu^½ Å in mass-weighted distance, and give 0.25 eV to phonons, so the emission peaks at 1.17 eV. Of that relaxation, 0.09 eV is the correction for the cell's size, mostly for the ions' polarisation beyond it. The motion and its forces are only those within the cell. By the forces that set off that motion, the phonons' mean energy is 44 meV, and so the Huang–Rhys factor is 5.6. That makes the band 0.25 eV wide at half its height in the cold, and 0.30 eV at 300 K. The two states' parabolas cross 1.4 eV up, which is the classical barrier to capture without light. Any error in HSE06's gap passes into these energies.", "These further numbers aren't settled. A state at a charge of +1 isn't counted, since this method can't put a further, loosely held hole on the same footing as the trapped first one. If it is counted, then by r²SCAN's own states, at +3, +2, +1, 0, −1, −2 and −3, without the trapped one, (+1/−1) lies 0.38 eV above the valence-band top. A carrier in a wide orbital is counted from its band edge there, and moves with it from r²SCAN to HSE06. The energy of so spread a hole depends on the cell. At its one k-point, the perfect crystal's highest filled level lies 0.03 eV below the valence-band top.", "With the Fermi level less than 0.08 eV below the conduction-band bottom its energy is below zero, so it would form until it had pushed the Fermi level back.", "The size correction reaches 1.9 eV, so the energy at a charge of −3 is less sure. At a charge of −3 it has moved so far that it is really an interstitial beside a vacancy. Only the nearest neighbours are listed, so longer bonds may be left out."]}, "run_times": {"this_property": ["Our DFT code, r²SCAN single point (8 atoms, 4×4×4 k-mesh): 4 s on 4 vCPUs (AMD EPYC 9R45).", "Our DFT code, HSE06 single point with band energies (8 atoms, 5×5×5 k-mesh, bands at 2 k-points): 61 s on 16 vCPUs (AMD EPYC).", "Our DFT code, r²SCAN single point with band energies (8 atoms, 5×5×5 k-mesh, bands at 4 k-points): 8 s on 4 vCPUs (AMD EPYC).", "Our DFT code, r²SCAN DFPT Γ-point phonons, permittivity and Born charges with their ground state (8 atoms, 5×5×5 k-mesh, further k-points of its own for the field's response): 37 s on 16 vCPUs (AMD EPYC).", "pydefect, finite-size charge corrections, 36 runs: 1 to 3 s each on 4 vCPUs, summing to 74 s.", "Its runs, timed or not, include those on the perfect crystal, and any on an element, but not those behind its hull of competing phases."]}}